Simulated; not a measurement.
{"film": "NiSi2", "face": "NiSi₂(111)", "precursor": "Ni(iPr-dad)2", "co_reactants": ["SiH3Cl"], "abbreviations": {"iPr-dad": "1,4-diisopropyl-1,4-diazabutadiene, C8H16N2"}, "about": "A calculated cycle of thermal atomic layer deposition (ALD), in growth on one face of the film itself, so it says nothing of nucleation on another material. Its values are calculated, and use a measurement only where they say so. The precursor and the process may never have been tried, and volatility wasn't calculated. * marks an adsorbed species, (g) a gas and (s) a solid. Formulas show which atoms are joined, and no multiple bonds.", "caveat": "In rev-vdW-DF2's tests of this slab with Cl, CO and an adatom, a finer k-mesh than the energies' moved an energy of adsorption by up to 0.02 eV (2.5%), a wider cell (where the site was the same) by 0.009 eV (1.1%), and more held layers by 0.01 eV (1.2%), where the percentages are of those energies' mean size.", "series": ["Thermal ALD on NiSi₂(111) with SiH3Cl, in which the metal's precursor changes", "Thermal ALD on NiSi₂(111) from Ni(iPr-dad)2, in which the co-reactant changes", "Thermal ALD from Ni(iPr-dad)2 and SiH3Cl, in which the film or its face changes"], "conditions": "Ni(iPr-dad)2 at 10 Pa for 2 s, then SiH3Cl at 100 Pa for 10 s, each followed by 5 s in vacuum.", "method": {"slab": "The slab was cut from the crystal at rev-vdW-DF2's lattice (a = 5.437 Å), and is 10.9 Å thick, with its lowest 50% of atoms held and Si outermost. In rev-vdW-DF2 it had the lowest surface energy of 18 endings of 9 low-index faces that aren't polar, each in its smallest cell, at chemical potentials midway between those of the film's equilibria with its two neighbouring solids.", "dft": "Plane-wave PAW DFT in our DFT code. Each adsorbed fragment and each step was calculated alone on a slab about 11 to 14 Å wide. Learned potentials proposed poses and paths, and rev-vdW-DF2 gave the structures and the adsorbates' harmonic vibrations. r²SCAN+rVV10, optB88-vdW and RPBE are single points on those. optB88-vdW is close kin to rev-vdW-DF2, so their agreement shows little. RPBE has no dispersion, and can leave a molecule unbound on those structures, which acts as a false barrier to its landing, so its kinetics means little for bulky precursors.", "network": "The steps were listed by rule: the loss of each ligand, the scissions of small fragments, chosen transfers of H and of ligands, and the ways to volatile products. A step outside that list may be faster. A metal complex or silane that any of our cycles doses is taken only in the pose in which it lands, even where a step makes it on the face. Some have a form that is lower by 0.2 to about 2 eV, so such a step can be far too slow. A larger ligand breaks down only by the one or two routes that a rough search with the learned potential PET-MAD found easiest, and takes H in one order. That choice matters: for one Ru precursor, adding other cycles' carbon fragments cut the growth 7 to 600 times, and the precursor's own deposition thousands of times.", "rates": "Harmonic transition-state theory, on the adsorbates' own modes less a saddle's lowest, with those under 50 cm⁻¹ raised to that, and ideal gases with their full entropy. There's no tunnelling, and equivalent paths count once. Diffusion and a molecule's landing in its adsorbed state are assumed to have no barrier. An atom joins or leaves a solid, with no barrier, as a bare adatom. On a flat face a lone one usually lies well above the solid, so the last ligand may leave more easily at a real step or island. A metal atom can also do so with one of the face's O, as at a kink, and in a further run with one halogen. Either can give etching, which may or may not be real. Where DFT's layers of a compound film's own elements, or of Al or Zn, gather into islands, atoms also pass straight between those and the solids, which can speed etching as well as growth, though a step's values are a lone adatom's. Other atoms first have to leave theirs.", "simulation": "Our own mean-field rate equations, with 15 sites a nm² and nothing fitted to measurements, ran from the clean face for up to 100 cycles. Residues can go on building up for thousands, so even a growth that isn't marked as still changing may later fall, or stop. By-products never return, one with a metal, Si or B but no C or H leaves no faster than its vapour pressure in that functional allows (where it isn't also a reactant, and the calculated solids and 100 Pa of O2 can make it up; RPBE's is often many powers of ten above the others', and can give false etching), and the face keeps its structure. In a cycle, residues stay on top and block the face, and a solid that their chemical potentials favour is only noted. The precursor was also run by itself, on the steps that all its cycles on this face share, and once more with its metal's carbides, nitrides, oxides and phosphides free to grow and one atomic layer of the film within reach. Any carbon of its own can also become graphite, with no barrier, in a third such run, and in no other. In those three its own O, and its N except on a nitride, are crowded as its other fragments are. No other solid has a surface of its own, so the model can miss the growth of an oxide that ends a real window. The cycles ended sooner only where they repeated exactly, or were very slow to integrate. Any others are marked as still changing if their deposit varied by over 5% plus 0.005 atoms a nm² in the last 30, unless they swing. A swing's mean can depend on the time steps. The metal and each calculated compound of the film's two elements can grow, with no barrier to nucleation or to mixing, though a bare metal atom reaches a compound only through its pure solid, and one atomic layer of the earlier film can react in each cycle, or in the whole of a reactant's run by itself. Many windows rest on that depth. Si or B that nothing takes up stays adsorbed, so its dose limits itself by assumption. Bare foreign adatoms that are under 1e-20 a site name no solid, unless the face also holds islands of them, or bare carbon chains.", "crowding": "A fragment's binding weakens as in DFT's layers of it, or of one with the same two or more atoms other than H, and steeply beyond the densest, which a small cell can make too sharp for a large ligand. Any other, and NH3, is raised by the layer's spreading pressure times its van der Waals footprint, and if it's volatile by at most its binding. Any attraction in DFT's layers is left out, unless single atoms gather into islands. A gas with a calculated vapour pressure counts as volatile above 1e-4 Pa, a sharp switch that can itself start or stop the growth. Only this cycle's own layers lend their curves, so another cycle on this face may crowd the same fragment differently. A molecule that may lie on top of the layer takes almost no room, so one that evaporates slowly can pile up past a layer. A metal complex's saddle is raised as its reactants are, and any other by the mean of its two sides. There are no hydrogen bonds between unlike species, so NH3 and H2O are hindered too much. In 5678 of our rev-vdW-DF2 calculations of a fragment or a saddle in a layer of another, made after this rule was chosen, the mean rise was 0.52 eV, and 0.80 eV by this rule, whose mean error was 0.50 eV (77% of the rises' mean size). 40% of those layers were of O, CO, Cl or F, and 75% on pure metals. A full layer can jam, since a step's products need their whole size in it, which can give a false lack of growth. Growth can be very sensitive to those sizes: making one residue 7% smaller cut one cycle's a hundredfold, and giving fragments that differ only in H their own sizes, in place of one, moved some onsets by over 200 K, in several functionals alike. The model also assumes that H crowds only H, that bare metal atoms crowd only each other, that a co-reactant's own O, N, halogen, Si, B, Al or Zn species crowd only each other (but for O beside a halide or oxide precursor), and that all the rest crowd each other. In DFT's layers those groups do crowd each other. The assumption stands in for a real layer's defects and for reactions on top of it, so the groups' amounts can add up to more than a real face holds. One further run has a single group. Where a layer was calculated in two cells, and its lone fragment binds more strongly in the wider one than in the narrower, that gain is left out, as is any smaller repulsion."}, "checks_against_measurements": ["This model missed our pass mark against published processes (70% of each outcome right, and temperatures within 50 K, better than guessing their median and 75% in order). So did an earlier version, whose cases guided its changes. It ran at its own doses, on flat faces, and is fitted to no case, but wasn't built blind to any. Growth counted, self-limited or not, at any temperature that the paper tried, unless one foreign solid stayed favoured. The figures are rev-vdW-DF2's. Its new cases are too few for a pass. Of 6 processes that grew the metal, it grew it in 3, but all of those are just old cases with one more dose. In 6 that grew an oxide or a nitride, it grew no metal, but nothing else either. For 7 precursors, its temperatures of decomposition were a mean 219 K from the published ones (42% of the absolute temperature; +162 K with its sign), or 120 K (23%; +40 K) if their carbon can become graphite, against 85 K for guessing their median. Many of the published ones are only upper bounds, and one is disputed. On the old cases, which are no test of the changes, it grew the metal in 19 of the 24 that did (RPBE in 4, and rev-vdW-DF2 in 2 if every adsorbate crowds every other), and wrongly in 3 of the 11 that didn't. It was off by 78 K (16%; +58 K) in 18 lowest reported temperatures of growth, against 47 K for guessing, and by 267 K (50%; +255 K) in 8 of decomposition, or 126 K (24%; +37 K) with graphite, against 86 K. Temperatures outside 50 to 650 °C count as those ends, and without graphite 9 of the 15 precursors didn't decompose below 650 °C. Most of the processes that grew the metal burn the ligands of Ru, Rh or Ir, and none confirms the model's growth from a chloride, or of a silicide or an aluminide.", "Against the tabulated enthalpies of 26 whole reactions of 12 precursors (halides, carbonyls and RuO₄), for each molecule of precursor, the mean absolute error was 1.57 eV (47% of the mean size) in rev-vdW-DF2, 1.59 (47%) in r²SCAN+rVV10, 1.94 (57%) in optB88-vdW and 1.76 (52%) in RPBE. Every one was too far uphill in every method, so the methods' spread doesn't show this error. VASP repeated three of them in all but RPBE, and was a further 0.05 to 0.36 eV uphill (2% to 13% of the error). In rev-vdW-DF2, 93 differences between them of over 0.3 eV (5.1 on average) were 15% off, and 95% had the right sign. So rev-vdW-DF2 missed our pass mark (0.5 eV and 15%). For 3 that burn two precursors' ligands, the mean absolute error was 5.53 eV (8.9% of the mean size) in rev-vdW-DF2, 4.46 (7.1%) in r²SCAN+rVV10, 5.67 (9.1%) in optB88-vdW and 4.88 (7.8%) in RPBE. So rev-vdW-DF2 missed our pass mark (the same).", "Against 15 barriers of small molecules on Ru, Rh, Ir and NiAl, derived from measurements (three are those of functionals that match molecular beams, one of them RPBE), the mean absolute error was 0.41 eV (46% of the mean size) in rev-vdW-DF2, 0.50 (55%) in r²SCAN+rVV10, 0.35 (39%) in optB88-vdW and 0.16 (18%) in RPBE. On average rev-vdW-DF2 put the 7 from the gas 0.56 eV (77%) too low, the 5 splittings on the surface 0.29 eV (31%) too low and the 3 recombinations 0.28 eV (22%) too high. In rev-vdW-DF2, 29 differences between them of over 0.2 eV (0.87 on average) were 58% off, and 86% had the right sign. So rev-vdW-DF2 missed our pass mark (0.2 eV and 25%, with differences under 50% off and 85% right in sign). RPBE met it. Trends between faces are barely tested. No measured case had a halogen, a precursor or a large ligand, or was on Mo or a silicide.", "Against 9 binding energies of H, O and small molecules on Ru, Rh and Ir, derived from measurements, the mean absolute error was 0.33 eV (29% of the mean size) in rev-vdW-DF2, 0.49 (43%) in r²SCAN+rVV10, 0.33 (29%) in optB88-vdW and 0.29 (25%) in RPBE. In rev-vdW-DF2, all of them were too strong. RPBE's error is mostly that of NH₃ and two alkanes, which it binds too weakly or not at all. In rev-vdW-DF2, 7 differences between them of over 0.2 eV (0.61 on average) were 25% off, and 100% had the right sign. So rev-vdW-DF2 missed our pass mark (0.2 eV and 25%, with differences under 50% off and 85% right in sign). Trends between faces are barely tested. No measured case had a halogen, a precursor or a large ligand, or was on Mo or a compound."], "this_network": {"fragments": 93, "steps": {"with a saddle": 124, "with no saddle on their lowest proposed path": 2, "with an estimated top": 2, "dropped, since a fragment of theirs falls apart by itself": 1}, "layers": 18}, "how_steps_are_given": "Each functional's list is the reaction energy and the barrier (electronic, in eV), and log10 of the rate constant per second at 200, 300 and 400 °C. All are for the bare face, and count from reactants that lie apart, so crowding changes them. A rate is the constant times each reactant's coverage, and a landing's is for one site at its dose's pressure. The bonds and the prefactor are rev-vdW-DF2's, and the prefactor goes with the electronic barrier at 300 °C. The lists of fastest steps rank only scissions, chosen transfers and desorption, and not additions or most other reverse steps, which may be faster.", "cycle": {"simulation": "rev-vdW-DF2's at 350 °C", "outcome": "self-limited growth, with solid C favoured", "its last cycle's balance for each Ni atom, to two figures, without traces but with side reactions, which an endless supply of gas can make huge": "Ni(iPr-dad)2(g) + 3.9 SiH3Cl(g) → NiSi2(s) + 3.3 CH3C(CH2)NH2(g) + 0.7 CH2CNH(g) + 1.9 SiCl2(g) + 1.6 C2H4(g) + 0.78 C2H2(g) + 5.3 H2(g) + 0.099 HCl(g)", "route": "One closed route along that cycle's net flows, for one unit of NiSi2. Others run beside it, so its net reaction needn't be the balance.", "net": {"reaction": "Ni(iPr-dad)2(g) + 4 SiH3Cl(g) → NiSi2(s) + 4 CH3C(CH2)NH2(g) + 2 SiCl2(g) + 2 C2H4(g) + 4 H2(g)", "electronic energy, and free energy at 200, 300 and 400 °C with each gas at 1 bar, in eV": {"rev-vdW-DF2": [3.12, -2.4, -3.5, -4.6], "r²SCAN+rVV10": [3.82, -1.69, -2.79, -3.89], "optB88-vdW": [3.62, -1.89, -3.0, -4.1], "RPBE": [1.54, -3.97, -5.07, -6.17]}, "agreement": "The functionals agree on the sign at 300 °C, where they differ by up to 2.28 eV, or 64% of its mean size.", "by_other_methods": {"about": "Enthalpy at 298 K, partly from measurement. The gases and the solid's free atoms are in each method, in Gaussians, with rev-vdW-DF2's vibrations. The atoms condense by their elements' measured enthalpies of sublimation (CRC Handbook, 2000), and a compound forms from its elements in rev-vdW-DF2. It has no spin–orbit coupling, whose lowering of a heavy atom would put deposition further downhill. No rate or simulation uses it. Against the tabulated enthalpies of 12 reductions of gaseous halides and oxides by H₂, the mean absolute error was 0.46 eV (20% of the mean size) in ωB97M-V, 0.55 (23%) in ωB97M(2) and 0.35 (15%) in CCSD(T). So ωB97M-V missed our pass mark (0.5 eV and 15%). On the 26 reactions by which the slabs' methods were checked, the mean absolute error was 0.72 eV (21% of the mean size) in ωB97M-V, 0.85 (25%) in ωB97M(2) and 0.32 (9.4%) in CCSD(T). On the 3 that burn ligands, the mean absolute error was 1.68 eV (2.7% of the mean size) in ωB97M-V, 1.68 (2.7%) in ωB97M(2) and 0.32 (2.1%) in CCSD(T) (on the 1 that gave a value). No scored case had Rh or Ir. The double hybrid ωB97M(2) can break down on Ni and Co complexes: it gives 4.0 eV for Ni(CO)4 → Ni + 4 CO, over twice CCSD(T)'s 1.9. No scored case had Co.", "enthalpy_at_25_°C_eV": {"ωB97M-V": 2.48, "ωB97M(2)": 3.28}}}, "doses": [{"dose": "Ni(iPr-dad)2", "sum": "Ni(iPr-dad)2(g) + 2 Si* → NiSi2(s) + 8/3 CH3C(CH2)NH2(g) + 4/3 CH2C(CH2)N* + 2 C2H4(g)", "steps": [{"step": "Ni(iPr-dad)2(g) → Ni(iPr-dad)2*", "rev-vdW-DF2": [-1.28, 0.0, 3.6, 3.6, 3.6], "r²SCAN+rVV10": [-1.39, 0.0, 3.6, 3.6, 3.6], "optB88-vdW": [-1.49, 0.0, 3.6, 3.6, 3.6], "RPBE": [0.45, 0.45, -7.7, -6.6, -5.9]}, {"step": "Ni(iPr-dad)2* → Ni(iPr-dad)* + iPr-dad*", "note": "Its top isn't a converged saddle, but is held where a learned potential's was.", "rev-vdW-DF2": [-3.21, 0.69, 5.2, 6.5, 7.4], "r²SCAN+rVV10": [-3.64, 0.8, 4.0, 5.5, 6.6], "optB88-vdW": [-3.08, 0.62, 6.0, 7.1, 7.9], "RPBE": [-2.38, 0.96, 2.4, 4.2, 5.4], "log10_prefactor": 12.6}, {"step": "Ni(iPr-dad)* → Ni* + iPr-dad*", "rev-vdW-DF2": [-0.31, 0.65, 5.8, 7.0, 7.8], "r²SCAN+rVV10": [-0.31, 0.77, 4.5, 5.9, 6.9], "optB88-vdW": [-0.37, 0.61, 6.3, 7.4, 8.1], "RPBE": [-0.56, 0.46, 7.9, 8.7, 9.3], "bonds_at_the_saddle": "Ni–N 2.71 Å", "log10_prefactor": 12.7}, {"step": "iPr-dad* → CH3CH(CH3)NCHCNCH(CH3)CH3* + H*", "times": "2", "rev-vdW-DF2": [0.47, 1.18, 2.1, 4.0, 5.3], "r²SCAN+rVV10": [0.42, 1.18, 2.1, 4.0, 5.4], "optB88-vdW": [0.55, 1.3, 0.8, 2.9, 4.4], "RPBE": [0.62, 1.32, 0.6, 2.7, 4.3], "bonds_at_the_saddle": "C–H 1.48 Å", "log10_prefactor": 14.4}, {"step": "CH3CH(CH3)NCHCNCH(CH3)CH3* → CH3CH(CH3)NCHCNC(CH3)CH3* + H*", "times": "2", "rev-vdW-DF2": [0.33, 0.66, 7.3, 8.3, 9.0], "r²SCAN+rVV10": [0.28, 0.67, 7.3, 8.3, 9.0], "optB88-vdW": [0.33, 0.69, 7.0, 8.0, 8.8], "RPBE": [0.43, 0.74, 6.5, 7.6, 8.4], "bonds_at_the_saddle": "C–H 1.66 Å", "log10_prefactor": 14.1}, {"step": "CH3CH(CH3)NCHCNC(CH3)CH3* → CH3CH(CH3)NCHCNC(CH2)CH3* + H*", "times": "2", "rev-vdW-DF2": [-0.1, 0.8, 6.6, 7.9, 8.8], "r²SCAN+rVV10": [-0.3, 0.8, 6.6, 7.9, 8.8], "optB88-vdW": [-0.14, 0.8, 6.6, 7.8, 8.8], "RPBE": [-0.14, 0.78, 6.8, 8.0, 8.9], "bonds_at_the_saddle": "C–H 1.56 Å", "log10_prefactor": 14.9}, {"step": "CH3CH(CH3)NCHCNC(CH2)CH3* → CH3CH(CH3)NCHC* + CH3C(CH2)N*", "times": "2", "rev-vdW-DF2": [-0.04, 1.01, 2.7, 4.5, 5.8], "r²SCAN+rVV10": [0.01, 1.08, 1.9, 3.9, 5.2], "optB88-vdW": [-0.08, 0.98, 3.0, 4.7, 6.0], "RPBE": [-0.1, 1.05, 2.3, 4.1, 5.5], "bonds_at_the_saddle": "N–C 1.99 Å", "log10_prefactor": 13.4}, {"step": "CH3CH(CH3)NCHC* → CH3C(CH3)NCHC* + H*", "times": "2", "rev-vdW-DF2": [0.86, 1.31, 0.4, 2.5, 4.1], "r²SCAN+rVV10": [0.79, 1.34, 0.1, 2.3, 3.8], "optB88-vdW": [0.87, 1.34, 0.1, 2.3, 3.8], "RPBE": [0.88, 1.49, -1.5, 1.0, 2.7], "bonds_at_the_saddle": "C–H 1.78 Å", "log10_prefactor": 14.1}, {"step": "CH3C(CH3)NCHC* → CH3C(CH2)NCHC* + H*", "times": "2", "rev-vdW-DF2": [0.01, 0.57, 7.3, 8.1, 8.7], "r²SCAN+rVV10": [-0.08, 0.56, 7.5, 8.3, 8.8], "optB88-vdW": [-0.02, 0.58, 7.3, 8.1, 8.7], "RPBE": [0.2, 0.71, 5.9, 6.9, 7.7], "bonds_at_the_saddle": "C–H 1.61 Å", "log10_prefactor": 13.2}, {"step": "CH3C(CH2)NCHC* → CH2C(CH2)NCHC* + H*", "times": "2", "rev-vdW-DF2": [-0.27, 0.67, 6.4, 7.4, 8.1], "r²SCAN+rVV10": [-0.43, 0.65, 6.7, 7.6, 8.3], "optB88-vdW": [-0.26, 0.71, 6.0, 7.1, 7.9], "RPBE": [-0.14, 0.83, 4.7, 6.0, 7.0], "bonds_at_the_saddle": "C–H 1.65 Å", "log10_prefactor": 13.3}, {"step": "CH2C(CH2)NCHC* → CH2C(CH2)N* + CHC*", "times": "2", "rev-vdW-DF2": [0.5, 1.46, -0.8, 1.8, 3.7], "r²SCAN+rVV10": [0.45, 1.45, -0.7, 1.9, 3.8], "optB88-vdW": [0.41, 1.36, 0.3, 2.7, 4.5], "RPBE": [0.34, 1.43, -0.5, 2.1, 3.9], "bonds_at_the_saddle": "C–N 2.22 Å", "log10_prefactor": 14.7}, {"step": "CH2C(CH2)N* + H* → CH2C(CH2)NH*", "times": "2/3", "rev-vdW-DF2": [-0.43, 0.92, 3.6, 5.2, 6.4], "r²SCAN+rVV10": [-0.38, 1.05, 2.2, 4.0, 5.4], "optB88-vdW": [-0.35, 1.03, 2.4, 4.2, 5.5], "RPBE": [-0.44, 1.01, 2.6, 4.4, 5.7], "bonds_at_the_saddle": "N–H 1.66 Å", "log10_prefactor": 13.3}, {"step": "CH2C(CH2)NH* + H* → CH2C(CH2)NH2*", "times": "2/3", "rev-vdW-DF2": [0.28, 1.07, 2.4, 4.3, 5.7], "r²SCAN+rVV10": [0.37, 1.17, 1.3, 3.4, 4.9], "optB88-vdW": [0.33, 1.1, 2.1, 4.1, 5.5], "RPBE": [0.22, 1.0, 3.1, 4.9, 6.2], "bonds_at_the_saddle": "N–H 1.49 Å", "log10_prefactor": 13.7}, {"step": "CH2C(CH2)NH2* + H* → CH3C(CH2)NH2*", "times": "2/3", "rev-vdW-DF2": [0.27, 0.87, 5.1, 6.6, 7.7], "r²SCAN+rVV10": [0.41, 1.0, 3.7, 5.4, 6.7], "optB88-vdW": [0.29, 0.87, 5.1, 6.6, 7.7], "RPBE": [0.12, 0.76, 6.2, 7.5, 8.5], "bonds_at_the_saddle": "C–H 1.66 Å", "log10_prefactor": 14.2}, {"step": "CH3C(CH2)N* + H* → CH3C(CH2)NH*", "times": "2", "rev-vdW-DF2": [-0.18, 1.08, 2.1, 4.0, 5.4], "r²SCAN+rVV10": [-0.07, 1.23, 0.6, 2.8, 4.3], "optB88-vdW": [-0.14, 1.14, 1.6, 3.6, 5.0], "RPBE": [-0.31, 1.14, 1.5, 3.5, 4.9], "bonds_at_the_saddle": "N–H 1.50 Å", "log10_prefactor": 13.6}, {"step": "CH3C(CH2)NH* + H* → CH3C(CH2)NH2*", "times": "2", "rev-vdW-DF2": [0.32, 0.94, 3.6, 5.3, 6.5], "r²SCAN+rVV10": [0.39, 1.0, 3.0, 4.8, 6.0], "optB88-vdW": [0.38, 0.97, 3.3, 5.1, 6.3], "RPBE": [0.25, 0.87, 4.4, 5.9, 7.0], "bonds_at_the_saddle": "N–H 1.49 Å", "log10_prefactor": 13.6}, {"step": "CH3C(CH2)NH2* → CH3C(CH2)NH2(g)", "times": "8/3", "rev-vdW-DF2": [1.14, 1.14, 5.7, 7.7, 9.0], "r²SCAN+rVV10": [1.33, 1.33, 3.7, 6.0, 7.6], "optB88-vdW": [1.15, 1.15, 5.6, 7.6, 8.9], "RPBE": [0.35, 0.35, 13.0, 13.1, 13.1], "log10_prefactor": 17.7}, {"step": "CHC* + H* → C2H2*", "times": "2", "rev-vdW-DF2": [-0.86, 0.69, 6.3, 7.4, 8.3], "r²SCAN+rVV10": [-0.88, 0.79, 5.2, 6.6, 7.5], "optB88-vdW": [-0.81, 0.75, 5.6, 6.9, 7.8], "RPBE": [-0.79, 0.72, 5.9, 7.1, 8.0], "bonds_at_the_saddle": "C–H 1.50 Å", "log10_prefactor": 13.5}, {"step": "C2H2* + H* → CH2CH*", "times": "2", "rev-vdW-DF2": [-0.37, 1.01, 3.2, 5.0, 6.2], "r²SCAN+rVV10": [-0.29, 1.2, 1.1, 3.3, 4.8], "optB88-vdW": [-0.42, 1.03, 3.0, 4.8, 6.0], "RPBE": [-0.61, 1.0, 3.3, 5.0, 6.3], "bonds_at_the_saddle": "C–H 1.81 Å", "log10_prefactor": 13.8}, {"step": "CH2CH* + H* → C2H4*", "times": "2", "rev-vdW-DF2": [-0.43, 0.95, 2.3, 3.9, 5.1], "r²SCAN+rVV10": [-0.36, 1.05, 1.2, 3.0, 4.3], "optB88-vdW": [-0.38, 1.08, 0.9, 2.8, 4.1], "RPBE": [-0.35, 1.18, -0.2, 1.9, 3.3], "bonds_at_the_saddle": "C–H 1.72 Å", "log10_prefactor": 12.3}, {"step": "C2H4* → C2H4(g)", "times": "2", "rev-vdW-DF2": [1.13, 1.13, 5.5, 7.4, 8.8], "r²SCAN+rVV10": [1.31, 1.31, 3.6, 5.9, 7.5], "optB88-vdW": [1.15, 1.15, 5.3, 7.3, 8.7], "RPBE": [0.57, 0.57, 11.5, 12.4, 13.0], "log10_prefactor": 17.4}, {"step": "Ni* → Ni(s)", "reaction_energy_eV": {"rev-vdW-DF2": 0.28, "r²SCAN+rVV10": 0.28, "optB88-vdW": 0.23, "RPBE": 0.4}}, {"step": "1/2 Ni(s) + Si* → 1/2 NiSi2(s)", "times": "2", "reaction_energy_eV": {"rev-vdW-DF2": -0.59, "r²SCAN+rVV10": -0.73, "optB88-vdW": -0.47, "RPBE": -0.49}}]}, {"dose": "SiH3Cl", "sum": "4/3 CH2C(CH2)N* + 4 SiH3Cl(g) → 4/3 CH3C(CH2)NH2(g) + 2 SiCl2(g) + 4 H2(g) + 2 Si*", "steps": [{"step": "SiH3Cl(g) → SiH3Cl*", "times": "4", "rev-vdW-DF2": [-0.29, 0.0, 5.0, 5.0, 4.9], "r²SCAN+rVV10": [-0.3, 0.0, 5.0, 5.0, 4.9], "optB88-vdW": [-0.36, 0.0, 5.0, 5.0, 4.9], "RPBE": [0.15, 0.15, 0.9, 1.5, 1.9]}, {"step": "SiH3Cl* → SiH2Cl* + H*", "times": "4", "rev-vdW-DF2": [-0.75, 0.52, 6.8, 7.6, 8.2], "r²SCAN+rVV10": [-0.97, 0.56, 6.4, 7.3, 7.9], "optB88-vdW": [-0.73, 0.57, 6.3, 7.2, 7.9], "RPBE": [-0.64, 0.62, 5.8, 6.8, 7.5], "bonds_at_the_saddle": "Si–H 1.66 Å", "log10_prefactor": 12.2}, {"step": "SiH2Cl* → SiHCl* + H*", "times": "4", "rev-vdW-DF2": [0.07, 0.72, 5.0, 6.2, 7.1], "r²SCAN+rVV10": [0.06, 0.78, 4.3, 5.7, 6.6], "optB88-vdW": [0.09, 0.8, 4.1, 5.5, 6.5], "RPBE": [0.06, 0.77, 4.5, 5.8, 6.8], "bonds_at_the_saddle": "Si–H 1.74 Å", "log10_prefactor": 12.6}, {"step": "SiHCl* → SiCl* + H*", "times": "4", "rev-vdW-DF2": [0.02, 0.39, 9.6, 10.2, 10.6], "r²SCAN+rVV10": [-0.05, 0.36, 9.9, 10.5, 10.9], "optB88-vdW": [0.03, 0.46, 8.8, 9.5, 10.1], "RPBE": [0.03, 0.38, 9.6, 10.2, 10.7], "bonds_at_the_saddle": "Si–H 1.93 Å", "log10_prefactor": 13.6}, {"step": "CH2C(CH2)N* + H* → CH3C(CH2)N*", "times": "4/3", "rev-vdW-DF2": [-0.03, 0.98, 3.1, 4.8, 6.0], "r²SCAN+rVV10": [0.08, 1.14, 1.4, 3.4, 4.8], "optB88-vdW": [0.03, 1.03, 2.5, 4.3, 5.6], "RPBE": [-0.03, 1.08, 1.9, 3.9, 5.2], "bonds_at_the_saddle": "C–H 1.71 Å", "log10_prefactor": 13.4}, {"step": "CH3C(CH2)N* + H* → CH3C(CH2)NH*", "times": "4/3", "values": "as above"}, {"step": "CH3C(CH2)NH* + H* → CH3C(CH2)NH2*", "times": "4/3", "values": "as above"}, {"step": "CH3C(CH2)NH2* → CH3C(CH2)NH2(g)", "times": "4/3", "values": "as above"}, {"step": "SiCl* → Cl* + Si*", "times": "2", "rev-vdW-DF2": [-0.56, 0.34, 9.0, 9.7, 10.1], "r²SCAN+rVV10": [-0.58, 0.38, 8.5, 9.2, 9.7], "optB88-vdW": [-0.59, 0.35, 8.9, 9.5, 10.0], "RPBE": [-0.55, 0.43, 8.1, 8.9, 9.4], "bonds_at_the_saddle": "Si–Cl 3.57 Å", "log10_prefactor": 12.6}, {"step": "SiCl* + Cl* → SiCl2*", "times": "2", "rev-vdW-DF2": [0.21, 0.4, 8.0, 8.7, 9.2], "r²SCAN+rVV10": [0.26, 0.48, 7.1, 8.0, 8.6], "optB88-vdW": [0.19, 0.41, 7.8, 8.6, 9.1], "RPBE": [0.19, 0.41, 7.9, 8.6, 9.2], "bonds_at_the_saddle": "Si–Cl 2.41 Å", "log10_prefactor": 12.2}, {"step": "SiCl2* → SiCl2(g)", "times": "2", "rev-vdW-DF2": [1.76, 1.76, -0.9, 2.1, 4.2], "r²SCAN+rVV10": [2.03, 2.03, -3.8, -0.3, 2.2], "optB88-vdW": [1.78, 1.78, -1.1, 1.9, 4.1], "RPBE": [1.18, 1.18, 5.2, 7.2, 8.5], "log10_prefactor": 17.6}, {"step": "2 H* → H2*", "times": "4", "rev-vdW-DF2": [0.52, 1.32, 0.0, 2.3, 3.9], "r²SCAN+rVV10": [0.79, 1.58, -2.8, 0.0, 1.9], "optB88-vdW": [0.54, 1.36, -0.5, 1.9, 3.5], "RPBE": [0.45, 1.36, -0.5, 1.9, 3.5], "bonds_at_the_saddle": "H–H 1.08 Å", "log10_prefactor": 13.9}, {"step": "H2* → H2(g)", "times": "4", "rev-vdW-DF2": [0.05, 0.05, 11.3, 11.2, 11.1], "r²SCAN+rVV10": [0.04, 0.04, 11.4, 11.3, 11.2], "optB88-vdW": [0.06, 0.06, 11.1, 11.1, 11.0], "RPBE": [-0.02, 0.0, 12.0, 11.8, 11.6], "log10_prefactor": 11.6}]}]}, "competing_reactions": {"fastest_steps_of_each_reactant_and_ligand": {"Ni(iPr-dad)2*": [{"step": "Ni(iPr-dad)2* → Ni(iPr-dad)2(g)", "rev-vdW-DF2": [1.28, 1.28, 5.9, 8.1, 9.6], "r²SCAN+rVV10": [1.39, 1.39, 4.7, 7.1, 8.8], "optB88-vdW": [1.49, 1.49, 3.6, 6.2, 8.0], "RPBE": [-0.45, 0.0, 13.0, 13.1, 13.1], "log10_prefactor": 19.3}, {"step": "Ni(iPr-dad)2* → Ni(iPr-dad)* + iPr-dad*", "values": "as above"}, {"step": "Ni(iPr-dad)2* → Ni(CH3CH(CH3)NCHCNCH(CH3)CH3)(iPr-dad)* + H*", "rev-vdW-DF2": [-2.12, 1.25, 1.0, 3.1, 4.5], "r²SCAN+rVV10": [-2.51, 1.27, 0.9, 2.9, 4.4], "optB88-vdW": [-2.08, 1.31, 0.4, 2.6, 4.1], "RPBE": [-1.0, 1.23, 1.2, 3.2, 4.7], "bonds_at_the_saddle": "C–H 1.60 Å", "log10_prefactor": 14.1}], "SiH3Cl*": [{"step": "SiH3Cl* → SiH3Cl(g)", "rev-vdW-DF2": [0.29, 0.29, 12.4, 12.7, 12.9], "r²SCAN+rVV10": [0.3, 0.3, 12.3, 12.7, 12.9], "optB88-vdW": [0.36, 0.36, 11.6, 12.1, 12.4], "RPBE": [-0.15, 0.0, 13.0, 13.1, 13.1], "log10_prefactor": 15.3}, {"step": "SiH3Cl* → SiH2Cl* + H*", "values": "as above"}, {"step": "SiH3Cl* → SiH3* + Cl*", "rev-vdW-DF2": [-0.89, 0.55, 5.9, 6.9, 7.5], "r²SCAN+rVV10": [-1.07, 0.61, 5.3, 6.3, 7.1], "optB88-vdW": [-0.88, 0.62, 5.2, 6.3, 7.0], "RPBE": [-0.76, 0.76, 3.6, 5.0, 5.9], "bonds_at_the_saddle": "Si–Cl 2.26 Å", "log10_prefactor": 11.7}], "iPr-dad*": [{"step": "iPr-dad* → CH3CH(CH3)NCHCNCH(CH3)CH3* + H*", "values": "as above"}, {"step": "iPr-dad* → CH3CH(CH3)NCHCH* + CH3CH(CH3)N*", "rev-vdW-DF2": [0.41, 1.45, -2.2, 0.3, 2.2], "r²SCAN+rVV10": [0.54, 1.55, -3.3, -0.6, 1.4], "optB88-vdW": [0.35, 1.46, -2.3, 0.3, 2.1], "RPBE": [0.41, 1.61, -4.0, -1.1, 0.9], "bonds_at_the_saddle": "C–N 2.00 Å", "log10_prefactor": 13.1}, {"step": "iPr-dad* → iPr-dad(g)", "rev-vdW-DF2": [2.68, 2.68, -8.4, -3.6, -0.2], "r²SCAN+rVV10": [2.99, 2.99, -11.7, -6.3, -2.6], "optB88-vdW": [2.84, 2.84, -10.0, -5.0, -1.4], "RPBE": [0.89, 0.89, 10.7, 12.1, 13.1], "log10_prefactor": 20.0}]}, "the_precursor_alone": {"about": "One dose and purge of the precursor on the clean face at 400 °C, in rev-vdW-DF2's simulation.", "gases_given_off_less_taken_up_per_nm2": {"H2(g)": 2.1, "C2H4(g)": 1.6, "CH3C(CH2)NH2(g)": 1.5, "C2H2(g)": 1.0, "Ni(iPr-dad)2(g)": -1.0, "CH2CNH(g)": 0.98, "HCN(g)": 0.31}, "left_on_each_nm2": {"Si*": 1.5, "CH2C(CH2)N*": 1.1, "CH3*": 0.68, "CHCN*": 0.24}, "one_of_its_routes": "NiSi2(s) + Ni(iPr-dad)2(g) → 2 NiSi(s) + 2 CH3C(CH2)NH2(g) + 2 CH2C(CH2)N* + 2 C2H2(g) + 3 H2(g)", "steps": [{"step": "Ni(iPr-dad)2(g) → Ni(iPr-dad)2*", "values": "as above"}, {"step": "Ni(iPr-dad)2* → Ni(iPr-dad)* + iPr-dad*", "values": "as above"}, {"step": "Ni(iPr-dad)* → Ni* + iPr-dad*", "values": "as above"}, {"step": "iPr-dad* → CH3CH(CH3)NCHCNCH(CH3)CH3* + H*", "times": "2", "values": "as above"}, {"step": "CH3CH(CH3)NCHCNCH(CH3)CH3* → CH3CH(CH3)NCHCNC(CH3)CH3* + H*", "times": "2", "values": "as above"}, {"step": "CH3CH(CH3)NCHCNC(CH3)CH3* → CH3CH(CH3)NCHCNC(CH2)CH3* + H*", "times": "2", "values": "as above"}, {"step": "CH3CH(CH3)NCHCNC(CH2)CH3* → CH3CH(CH3)NCHC* + CH3C(CH2)N*", "times": "2", "values": "as above"}, {"step": "CH3CH(CH3)NCHC* → CH3C(CH3)NCHC* + H*", "times": "2", "values": "as above"}, {"step": "CH3C(CH3)NCHC* → CH3C(CH2)NCHC* + H*", "times": "2", "values": "as above"}, {"step": "CH3C(CH2)NCHC* → CH2C(CH2)NCHC* + H*", "times": "2", "values": "as above"}, {"step": "CH2C(CH2)NCHC* → CH2C(CH2)N* + CHC*", "times": "2", "values": "as above"}, {"step": "CH3C(CH2)N* + H* → CH3C(CH2)NH*", "times": "2", "values": "as above"}, {"step": "CH3C(CH2)NH* + H* → CH3C(CH2)NH2*", "times": "2", "values": "as above"}, {"step": "CH3C(CH2)NH2* → CH3C(CH2)NH2(g)", "times": "2", "values": "as above"}, {"step": "CHC* + H* → C2H2*", "times": "2", "values": "as above"}, {"step": "C2H2* → C2H2(g)", "times": "2", "rev-vdW-DF2": [1.91, 1.91, -2.3, 1.1, 3.5], "r²SCAN+rVV10": [2.12, 2.12, -4.6, -0.8, 1.9], "optB88-vdW": [1.86, 1.86, -1.7, 1.6, 3.9], "RPBE": [1.28, 1.28, 4.4, 6.7, 8.2], "log10_prefactor": 17.9}, {"step": "2 H* → H2*", "times": "3", "values": "as above"}, {"step": "H2* → H2(g)", "times": "3", "values": "as above"}, {"step": "Ni* → Ni(s)", "values": "as above"}, {"step": "NiSi2(s) → NiSi(s) + Si*", "times": "2", "reaction_energy_eV": {"rev-vdW-DF2": 0.1, "r²SCAN+rVV10": 0.3, "optB88-vdW": -0.01, "RPBE": 0.04}}, {"step": "1/2 Ni(s) + Si* → 1/2 NiSi2(s)", "times": "2", "values": "as above"}]}, "by_thermodynamics": {"about": "Each reactant's most favourable overall reaction by itself or with the film, whatever its rate, among the calculated solids and this network's gases, by rev-vdW-DF2's free energy at 300 °C.", "Ni(iPr-dad)2": {"reaction": "20 NiSi2(s) + Ni(iPr-dad)2(g) → Si3N4(s) + 21 NiSi(s) + 16 SiC(s) + 16 H2(g)", "electronic energy, and free energy at 200, 300 and 400 °C with each gas at 1 bar, in eV": {"rev-vdW-DF2": [-14.26, -24.87, -26.33, -27.83], "r²SCAN+rVV10": [-13.74, -24.35, -25.81, -27.31], "optB88-vdW": [-16.44, -27.04, -28.51, -30.01], "RPBE": [-8.1, -18.71, -20.17, -21.67]}, "agreement": "The functionals agree on the sign at 300 °C, where they differ by up to 8.34 eV, or 33% of its mean size."}, "SiH3Cl": {"reaction": "SiH3Cl(g) → 3/4 Si(s) + 1/4 SiCl4(g) + 3/2 H2(g)", "electronic energy, and free energy at 200, 300 and 400 °C with each gas at 1 bar, in eV": {"rev-vdW-DF2": [-0.21, -0.53, -0.59, -0.65], "r²SCAN+rVV10": [-0.18, -0.5, -0.56, -0.62], "optB88-vdW": [-0.17, -0.5, -0.56, -0.62], "RPBE": [-0.01, -0.33, -0.39, -0.45]}, "agreement": "The functionals agree on the sign at 300 °C, where they differ by up to 0.20 eV, or 38% of its mean size."}}, "decomposition_in_the_gas": {"method": "Single points in Gaussian bases in our DFT code, on PBE0-D3(BJ) structures, for the single steps that a search with the learned potential OrbMol-v2 found likeliest. Saddles have transition-state theory's rates, and bonds that break without one a ceiling, from rejoining at every collision. The rates are for 10 Pa of the vapour in 100 Pa of N2, and are forward ones alone, so less is lost where the products rejoin. Surfaces, chains and routes of several steps aren't counted, and can be far faster. Against 5 measured rates of silanes' and aluminium alkyls' eliminations at high pressure, the rates were off by a mean factor of 18.1 in ωB97M-V, 19.8 in PBE0-D3(BJ) and 86.0 in r²SCAN-D4. As free-energy barriers, in ωB97M-V, 8 differences between them of over 0.2 eV (0.68 on average) were 29% off, and 100% had the right sign. So ωB97M-V missed our pass mark (tenfold, with differences under 50% off and 85% right in sign). No transition metal's rate was checked, nor the slowing at low pressure. These rates aren't in the simulation.", "Ni(iPr-dad)2": {"fastest_at_400_°C": "Ni(iPr-dad)2 → Ni(iPr-dad) + iPr-dad", "doubts": ["Some of these results are doubtful; see the notes after them."], "log10 of a ceiling on the calculated channels' forward rate per second at 200, 300 and 400 °C": {"ωB97M-V": [-4.8, -0.2, 3.0], "PBE0-D3(BJ)": [-4.6, -0.4, 2.6], "r²SCAN-D4": [-3.1, 0.8, 3.5], "ωB97M(2)": [-3.0, 1.3, 4.3]}, "notes_on_the_results": {"doubts": ["The fastest channel, Ni(iPr-dad)2 → Ni(iPr-dad) + iPr-dad, needs a change of spin, so its real rate may be lower by many powers of ten."]}}, "SiH3Cl": {"fastest_at_400_°C": "SiH3Cl → SiHCl + H2", "log10 of the calculated channels' forward rate per second at 200, 300 and 400 °C": {"ωB97M-V": [-16.1, -11.2, -7.7], "PBE0-D3(BJ)": [-14.9, -10.2, -6.9], "r²SCAN-D4": [-14.4, -9.8, -6.6], "ωB97M(2)": [-17.2, -12.1, -8.5], "CCSD(T)": [-16.5, -11.5, -8.0]}}}}, "simulated_growth": {"about": "Simulated every 25 °C. Growth is the metal's atoms a nm² in the last cycle, and counts from 0.15. It's unlimited, as in chemical vapour deposition, if it's over 30 or if a dose of the precursor by itself still deposits over a quarter as much after 200 to 1,900 s of it, on the shared steps, which lack any traps or routes that this cycle's add. That deposit may then still be changing, by tenfold or more. What one reactant deposits otherwise is named at about that share, and etching is a net loss of the metal. Such rates assume an endless supply of gas. Self-limited growth needn't be saturated, since the cycle may clear the residues that stop a reactant by itself. A window is where growth is self-limited, the metal's share of the deposit is within 9 at.% of the film's, the precursor doesn't go on depositing with its residues, and no foreign solid is named. One is named only if it's favoured at the end of every dose (in unlimited growth, of the precursor's), among the elements and the incomplete set of compounds, nearly all binary, that were calculated. The face also has to hold over one atom a nm² of each of its foreign elements, even if only in whole ligands, so a solid may be favoured within a window too. Of several, the one that gains most for each of its atoms is named, though another may be more stable. All four functionals put every checked deposition from a halide, a carbonyl or RuO4 too far uphill, by about half of its enthalpy's mean size, so a lack of growth, or etching, may be false even where they agree.", "doubt": "Any metal from the precursor by itself grows at this compound face's rates, though it would soon cover the face, so such growth may be false. The precursor's carbon has no sink in the model's main runs, so any that stays shuts the face, and limits the growth by assumption. A lack of deposition by the precursor alone, or a window's upper end, is therefore no sign that it's stable. In the other limit, if its carbon can also become graphite with no barrier, which may be too easy, the precursor alone first goes on depositing at 400 °C in rev-vdW-DF2. Only bare C atoms and chains become graphite, so any other fragments can jam the face, and delay that by over 100 K. ", "rev-vdW-DF2": {"outcomes": {"50 to 200 °C": "no growth of NiSi2", "225 °C": "no growth of NiSi2, with solid SiC favoured", "250 to 275 °C": "self-limited growth, with solid SiC favoured", "300 to 325 °C": "no growth of NiSi2, with solid C favoured", "350 to 375 °C": "self-limited growth, with solid C favoured", "400 to 600 °C": "unlimited growth, with solid C favoured", "625 to 650 °C": "unlimited growth"}, "°C": [100, 150, 200, 250, 300, 350, 400], "Ni in a cycle": [0, 0, 0.028, 0.49, 0.036, 0.29, 0.68], "Si in a cycle": [0, 0, 0.055, 0.98, 0.072, 0.59, 1.4], "Ni from the precursor alone, with no sink for its carbon": [0, 0, 0, 0, 0, 0.023, 0.32], "Ni from the precursor alone, if its residues can form solids, and its carbon graphite, with no barrier": [0, 0, 0, 0, 0, 0.024, 0.33], "still_changing_in_the_last_cycle": "200 and 275 to 300 °C", "earlier_cycles_that_did_grow_where_the_last_doesn't,_if_ten_or_more": {"200 °C": 20, "225 °C": 63, "300 °C": 54, "325 °C": 20}, "C left in broken ligands by its first dose": [1.6, 4.6, 11, 9.9, 8.2, 7.3, 4.5], "at_225_°C_where_the_cycles_give_no_growth": {"left_on_each_nm2": {"Si*": 15, "C2H5*": 3.6, "CH2C(CH2)NH*": 0.89, "Cl*": 0.23}, "most_limiting_step": "C2H5* → C2H4* + H*, in the dose and purge of SiH3Cl. Its barrier on the bare face is 1.76 eV. Made ten times faster both ways, it raises the growth a few cycles later from 0.15 to 0.33, the most of 24 tried that pile up no residue. Over the last 20 of 200 more cycles the mean growth is 0.52 with that haste, and 0.16 without."}}, "r²SCAN+rVV10": {"outcomes": {"50 to 275 °C": "no growth of NiSi2", "300 to 375 °C": "no growth of NiSi2, with solid SiC favoured", "400 °C": "self-limited growth, with solid C favoured", "425 to 650 °C": "unlimited growth, with solid C favoured"}, "°C": [100, 150, 200, 250, 300, 350, 400], "Ni in a cycle": [0, 0, 0, 0.044, 0.012, 0.023, 0.19], "Si in a cycle": [0, 0, 0.0075, 0.088, 0.024, 0.047, 0.38], "Ni from the precursor alone, with no sink for its carbon": [0, 0, 0, 0, 0, 0, 0.011], "Ni from the precursor alone, if its residues can form solids, and its carbon graphite, with no barrier": [0, 0, 0, 0, 0, 0, 0], "still_changing_in_the_last_cycle": "275 to 300 °C", "earlier_cycles_that_did_grow_where_the_last_doesn't,_if_ten_or_more": {"300 °C": 44, "325 °C": 19}, "C left in broken ligands by its first dose": [4.3, 7.6, 12, 10, 8.6, 7.5, 6.5], "at_375_°C_where_the_cycles_give_no_growth": {"left_on_each_nm2": {"Si*": 16, "CH3*": 1.8, "CH2C(CH2)N*": 0.73, "CH2C(CH2)NH*": 0.057}, "most_limiting_step": "CH3* → CH3(g), in the dose and purge of SiH3Cl. Its barrier on the bare face is 2.71 eV. Made ten times faster both ways, it raises the growth a few cycles later from 0.068 to 0.21, the most of 32 tried that pile up no residue. Over the last 20 of 200 more cycles the mean growth is 0.21 with that haste, and 0.068 without."}}, "optB88-vdW": {"outcomes": {"50 to 200 °C": "no growth of NiSi2", "225 °C": "no growth of NiSi2, with solid Si3N4 favoured", "250 to 300 °C": "self-limited growth, with solid Si3N4 favoured", "325 to 375 °C": "self-limited growth, with solid C favoured", "400 to 650 °C": "unlimited growth, with solid C favoured"}, "°C": [100, 150, 200, 250, 300, 350, 400], "Ni in a cycle": [0, 0, 0.0084, 0.42, 0.32, 0.76, 1.3], "Si in a cycle": [0, 0.0072, 0.017, 0.84, 0.63, 1.5, 2.6], "Ni from the precursor alone, with no sink for its carbon": [0, 0, 0, 0, 0, 0.023, 0.54], "Ni from the precursor alone, if its residues can form solids, and its carbon graphite, with no barrier": [0, 0, 0, 0, 0, 0.025, 0.58], "still_changing_in_the_last_cycle": "175 to 225 and 275 to 300 °C", "earlier_cycles_that_did_grow_where_the_last_doesn't,_if_ten_or_more": {"200 °C": 17, "225 °C": 26}, "C left in broken ligands by its first dose": [0.22, 3.7, 10, 10, 10, 11, 7.7], "at_225_°C_where_the_cycles_give_no_growth": {"left_on_each_nm2": {"Si*": 16, "C2H5*": 2.7, "CH2C(CH2)NH*": 1.1, "CH2C(CH2)N*": 0.57}, "most_limiting_step": "C2H5* → C2H4* + H*, in the dose and purge of SiH3Cl. Its barrier on the bare face is 1.75 eV. Made ten times faster both ways, it raises the growth a few cycles later from 0.11 to 0.31, the most of 24 tried that pile up no residue. Over the last 20 of 200 more cycles the mean growth is 0.42 with that haste, and 0.11 without."}}, "RPBE": {"outcomes": {"50 to 650 °C": "no growth of NiSi2"}, "°C": [100, 150, 200, 250, 300, 350, 400], "Ni in a cycle": [0, 0, 0, 0, 0, 0, 0], "Si in a cycle": [0, 0, 0, 0, 0, 0, 0.0053], "Ni from the precursor alone, with no sink for its carbon": [0, 0, 0, 0, 0, 0, 0], "Ni from the precursor alone, if its residues can form solids, and its carbon graphite, with no barrier": [0, 0, 0, 0, 0, 0, 0], "still_changing_in_the_last_cycle": "475 and 625 °C", "C left in broken ligands by its first dose": [0, 0, 0, 0, 0, 0, 0], "at_400_°C_where_the_cycles_give_no_growth": {"left_on_each_nm2": {"Si*": 1.6}, "most_limiting_step": "None was confirmed. Making SiH3Cl* → SiH2Cl* + H* ten times faster both ways raises the growth a few cycles later from 4.4e-06 to 6.3e-05, the most of 11 tried that pile up no residue, but that gain fades. Over the last 20 of 200 more cycles the mean growth is 4.5e-08 with that haste, and 5.2e-06 without. No other step was followed so long."}}, "rev-vdW-DF2, if every adsorbate crowds every other": {"50 to 425 °C": "no growth of NiSi2", "450 to 650 °C": "no growth of NiSi2; the precursor by itself deposits more if its residues can form Ni3C (which is unstable to its elements at 300 °C, and so stands for an impure film)"}, "rev-vdW-DF2, if a metal atom can join or leave the film with one halogen, as at a kink": {"50 to 200 °C": "no growth of NiSi2", "225 °C": "no growth of NiSi2, with solid SiC favoured", "250 to 275 °C": "self-limited growth, with solid SiC favoured", "300 to 325 °C": "no growth of NiSi2, with solid C favoured", "350 to 375 °C": "self-limited growth, with solid C favoured", "400 to 600 °C": "unlimited growth, with solid C favoured", "625 to 650 °C": "unlimited growth"}}, "one_simulated_cycle": {"about": "Cycle 100 of rev-vdW-DF2's simulation at 350 °C, on each nm². Only the largest amounts are given.", "doses": [{"dose": "Ni(iPr-dad)2", "gases_given_off_less_taken_up": {"H2(g)": 0.66, "CH3C(CH2)NH2(g)": 0.44, "C2H4(g)": 0.4, "Ni(iPr-dad)2(g)": -0.29, "C2H2(g)": 0.23, "CH2CNH(g)": 0.1}, "left_after_its_purge": {"Si*": 15, "CH3*": 1.6, "CH2C(CH2)N*": 1.1, "CH2C(CH2)NH*": 0.072}, "change_in_solids": {"NiSi2(s)": 0.29}}, {"dose": "SiH3Cl", "gases_given_off_less_taken_up": {"SiH3Cl(g)": -1.1, "H2(g)": 0.91, "SiCl2(g)": 0.56, "CH3C(CH2)NH2(g)": 0.53, "CH2CNH(g)": 0.1, "C2H4(g)": 0.067, "HCl(g)": 0.029}, "left_after_its_purge": {"Si*": 16, "CH3*": 1.6, "CH2C(CH2)N*": 0.47}, "change_in_solids": {}}]}, "simulated_window_up_to_400_°C": {"rev-vdW-DF2": "none", "r²SCAN+rVV10": "none", "optB88-vdW": "none", "RPBE": "none", "agreement": "No functional has one.", "rev-vdW-DF2, if every adsorbate crowds every other": "none", "rev-vdW-DF2, if a metal atom can join or leave the film with one halogen, as at a kink": "none", "self-limited growth, without the window's other conditions": {"rev-vdW-DF2": "250 to 275 and 350 to 375 °C", "r²SCAN+rVV10": "400 °C", "optB88-vdW": "250 to 375 °C", "RPBE": "none"}}}